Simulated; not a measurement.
{"formula": "Pd3Au2Bi", "space_group": "Cmmm", "property": "relaxed structure and formation energy", "method": {"name": "r²SCAN", "program": "dft", "known_error": "On alloys and other crystals with few anions or none in our tests, it missed measured formation enthalpies by 0.05 eV per atom and volumes by 1.5% on average. Its competing phases and elements may have used any of our builds. Put on one zero, their energies agreed within 0.13 meV per atom in nine of ten, but about one magnetic run in fifty ended in another state."}, "notes": ["A learned potential took the relaxation's first steps, and DFT finished it. No distortion of lower symmetry was looked for, except any that an order of spins or orbitals brings, so the crystal may be unstable against one.", "The values with spin–orbit coupling rest on a further run, with no atom moved. All the others leave it out. In our tests on four compounds of Pb, formation energies lay 0.12 eV per atom below measured enthalpies on average without the coupling, and 0.03 below with it.", "The hull is built from a list of measured and predicted phases of these elements, in the same method. Most of those were relaxed by a learned potential and then loosely by DFT, which in a few left the potential's cell as it was.", "In our tests the cohesive energies of 22 transition metals missed by 0.4 eV per atom on average, and a compound carries its elements' errors in proportion.", "Without spin–orbit coupling, which lowers free atoms of Tl, Pb, Bi and Po, the cohesive energy is too high.", "The states at the Fermi level are averaged over about 0.1 eV.", "A label such as Pd1 counts that element's sites, in the structure's order.", "The formation energy is relative to fcc Pd (ferromagnetic in r²SCAN, unlike the real metal; the moments lower that metal by about 10 meV per Pd atom), fcc Au and rhombohedral Bi."], "caution": "Some of these results are doubtful; see the notes after them.", "values": {"formation_energy_eV_per_atom": -0.152, "energy_above_hull_meV_per_atom": 34, "cohesive_energy_eV_per_atom": 3.72, "band_gap_eV": 0.0, "states_at_fermi_level_per_eV_per_atom": 0.4, "unenhanced_sommerfeld_coefficient_mJ_per_K2_per_mol_of_atoms": 0.95, "density_g_per_cm3": 14.58, "volume_Å3_per_atom": 17.5, "magnetic_order": "none", "formation_energy_with_spin_orbit_eV_per_atom": -0.116, "band_gap_with_spin_orbit_eV": 0.0, "states_at_fermi_level_with_spin_orbit_per_eV_per_atom": 0.47, "dimensions_of_bonding": 3, "is_polar": false, "nearest_neighbours_Å": {"Pd–Au": 2.82, "Pd–Bi": 2.89}, "neighbours": {"Pd1": "4 Bi at 2.89 Å, 4 Au at 2.95 Å and 4 Pd at 2.97 Å [cuboctahedron]", "Pd2": "6 Au (2 at 2.82 and 4 at 2.89 Å), 2 Bi at 2.90 Å and 4 Pd (2 at 2.95 and 2 at 2.97 Å) [cuboctahedron]", "Au": "8 Pd (2 at 2.82, 4 at 2.89 and 2 at 2.95 Å), 2 Au at 2.85 Å and 2 Bi at 3.03 Å [cuboctahedron]", "Bi": "8 Pd (4 at 2.89 and 4 at 2.90 Å) and 4 Au at 3.03 Å [cuboctahedron]"}, "shortest_distances_of_other_pairs_Å": {"Bi–Bi": 3.98}, "lowest_mixture_of_other_formulas": [{"formula": "Pd5Bi2", "space_group": "C2/m", "share_of_atoms": 0.486, "formation_energy_eV_per_atom": -0.256, "structure_is_from": "the Materials Project"}, {"formula": "Pd3Au8", "space_group": "C2/m", "share_of_atoms": 0.458, "formation_energy_eV_per_atom": -0.099, "structure_is_from": "Alexandria"}, {"formula": "PdBi", "space_group": "P6_3/mmc", "share_of_atoms": 0.056, "formation_energy_eV_per_atom": -0.298, "structure_is_from": "the Materials Project"}], "energy_above_that_mixture_meV_per_atom": 34}, "structure": {"cell": {"a": 4.194, "b": 12.58, "c": 3.98}, "sites": [["Pd", "2a", 0, 0, 0], ["Pd", "4i", 0, 0.3324, 0], ["Au", "4j", 0, 0.1735, 0.5], ["Bi", "2c", 0.5, 0, 0.5]], "relaxed_in": "r²SCAN", "before_relaxation": {"source": "a calculated one from the Alexandria database", "space_group": "Cmmm", "cell": {"a": 4.229, "b": 12.702, "c": 4.021}, "sites": [["Pd", "2a", 0, 0, 0], ["Pd", "4i", 0, 0.3318, 0], ["Au", "4j", 0, 0.1728, 0.5], ["Bi", "2c", 0.5, 0, 0.5]]}}, "notes_on_the_results": {"notes": ["Another structure of this formula, one from Alexandria in space group P-3m1, lies 12 meV per atom below the crystal. That structure has a formation energy of −0.164 eV per atom and 17.5 Å³ per atom, and is listed with 6 atoms in its primitive cell. On its own mesh of k-points, that structure's gap is zero in r²SCAN.", "No lower state came from starting with parallel spins."]}, "run_times": {"relaxation_and_ground_state": ["The learned potential PET-MAD, first guess at the structure, which DFT may not use (6 atoms): 12 s on 4 vCPUs (AMD EPYC).", "r²SCAN single point, 5 runs (6 atoms): from 7 s (288 k-points, light settings) to 16 s (864 k-points) on 4 vCPUs, summing to 55 s.", "r²SCAN relaxation (6 atoms, 336 k-points, 6 steps): 13 s on 4 vCPUs (AMD EPYC).", "r²SCAN relaxation (6 atoms, 864 k-points, 5 steps): 9 s on 16 vCPUs (AMD EPYC).", "r²SCAN single point with band energies (6 atoms, 400 k-points, bands at 318 k-points): 10 s on 16 vCPUs (AMD EPYC).", "r²SCAN single point with density of states (6 atoms, 192 k-points, 1,536-point k-mesh for the density of states): 19 s on 4 vCPUs (Intel Xeon).", "r²SCAN+SOC single point with density of states (6 atoms, 192 k-points, 1,536-point k-mesh for the density of states): 21 s on 16 vCPUs (AMD EPYC).", "Together these used 17 vCPU-minutes."]}}